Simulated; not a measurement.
{"formula": "SrLaTiO4", "space_group": "Aem2", "property": "effective masses", "method": {"name": "r²SCAN+U without spin–orbit coupling or phonons, as the bare bands' conductivity masses, averaged over each edge's carriers at 300 K", "program": "The DFT code and BoltzTraP2 26.3.1", "known_error": "We have no test on magnets, whose masses depend strongly on the functional and the U."}, "notes": ["A carrier's mass is the harmonic mean over directions.", "The distance to the next band is the least at one k-point, among the states within 0.1 eV of the edge.", "A density-of-states mass is that of one band with both spins which would hold as many carriers.", "The moments are held in their order, which a real crystal may have lost at 300 K. Another order, even of nearly the same energy, can halve or double a heavy mass.", "These masses can depend strongly on the U, and with the same U two codes differed by a quarter in one of our tests. Real carriers in such a crystal may hop as small polarons, which are left out.", "Coordinates of k are in the reciprocal axes of the conventional cell.", "The remaining notes are on the crystal's structure and ground state.", "r²SCAN+U can choose the wrong magnetic order, or give one to a crystal that really has none.", "A U can give moments to a compound with one d electron that really has none, as it does the metal SrVO₃, and VO₂, whose ions really pair.", "With a U, an order of the d orbitals can distort a crystal far more than it really does."], "caution": "Some of these results are doubtful; see the notes after them.", "values": {"electron_mass_mₑ": 1.1, "electron_masses_by_direction_mₑ": {"along c": 1.1, "along a": 1.1, "along b": 1.2}, "electron_density_of_states_mass_mₑ": 1.1, "effective_density_of_conduction_states_at_300_K_per_cm3": 2.8e+19, "conduction_bottom_at": "near k = (0.24, 0, 0)", "distance_to_the_next_conduction_band_of_its_spin_eV": 0.31, "distance_to_the_conduction_bottom_of_the_other_spin_eV": 0.12, "hole_mass_mₑ": 2.4, "hole_masses_by_direction_mₑ": {"along a": 1.1, "along b": 3.4, "along c": 15}, "hole_density_of_states_mass_mₑ": 8.2, "effective_density_of_valence_states_at_300_K_per_cm3": 5.9e+20, "valence_top_at": "near k = (0.27, 0.3, 0.02)", "distance_to_the_next_valence_band_of_its_spin_eV": 0.0, "distance_to_the_valence_top_of_the_other_spin_eV": "over 3"}, "structure": {"cell": {"a": 5.548, "b": 5.655, "c": 12.525}, "sites": [["Sr", "4c", 0.2402, 0.25, 0], ["La", "4c", 0.2665, 0.25, 0.2854], ["Ti", "4c", 0.2514, 0.25, 0.64], ["O", "4a", 0, 0, 0.159], ["O", "4b", 0.5, 0, 0.1357], ["O", "4c", 0.225, 0.25, 0.4701], ["O", "4c", 0.2918, 0.25, 0.8093]], "relaxed_in": "r²SCAN+U (U = 1.4 eV on Ti)", "starting_structure": "a calculated one from the Alexandria database"}, "ground_state": {"method": "r²SCAN+U", "program": "dft", "energy_above_hull_meV_per_atom": 18, "magnetic_order": "ferromagnetic", "kind_of_order_is_decided_in_this_method": false}, "notes_on_the_results": {"notes": ["Holes, whose edge lies at a point near k = (0.27, 0.3, 0.02): 1.11 mₑ along a, 3.41 along b and 14.6 along c, with a harmonic mean of 2.38. Their density-of-states mass, that of one band with both spins which would hold as many carriers as all their valleys do, is 8.21 mₑ. At the edge's own wavevector, the next band of its spin lies 0.47 eV lower. Among the states within 0.1 eV of the edge, that vertical distance falls to zero. The other spin's edge lies about 3.42 eV lower.", "The gap of these bands, 0.66 eV, is well under HSE06's, 1.45, but HSE06 can overstate the gaps of such compounds, so either may be the nearer.", "The remaining notes are on the crystal's structure and ground state.", "The crystal's relaxation began in space group I4mm with 7 atoms in the primitive cell, and didn't keep that symmetry.", "The lowest calculated mixture of competing phases rests on the fitted energy of Ti, with which that metal's compounds are usually off by 0.1 eV for each of its atoms, and seldom by over 0.3. Alloys and other metal-rich compounds of Ti are left out in r²SCAN+U, and one of them might lower the mixture.", "The magnetic order is undecided, since an order that lay near or below parallel spins in rougher runs has no final run on this structure."]}, "run_times": {"this_property": ["r²SCAN+U single point with band energies, 7 runs (14 atoms, 200 k-points, spin-polarised): from 16 s (bands at 2 k-points) to 74 s (bands at 320 k-points) on 16 vCPUs (AMD EPYC), summing to 4.8 min.", "BoltzTraP2, band interpolation and Boltzmann transport (14 atoms, 7 bands, 754 irreducible k-points): 33 s on 4 vCPUs (AMD EPYC).", "Together these used 78 vCPU-minutes."]}}